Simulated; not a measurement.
{"formula": "IrSiS", "space_group": "P2_1/c", "property": "self-trapping of a carrier as a small polaron", "of": {"carrier": "hole"}, "method": {"name": "r²SCAN supercell at one k-point, searched from several distortions in PBEsol, with the carrier's self-interaction avoided by taking its energy from an orbital of the distorted, neutral cell and its forces from a run with a twentieth of it", "program": "VASP 6.6.1, with our DFT code for the permittivities", "known_error": "In 34 cases in oxides and halides, of which only three were free holes, it agreed with measurement on whether a carrier traps itself."}, "notes": ["A starting distortion around a single atom was calculated for Ir, S and Si. Much of the valence-band top lies on Ir.", "The values leave out spin–orbit coupling.", "The remaining notes are on the crystal's structure and ground state.", "The gap in r²SCAN is typically 20 to 30% too narrow, by our tests."], "structure": {"cell": {"a": 5.861, "b": 5.896, "c": 5.954, "beta": 111.6}, "sites": [["Ir", "4e", 0.2283, 0.005, 0.2079], ["Si", "4e", 0.1606, 0.1304, 0.8164], ["S", "4e", 0.3392, 0.6126, 0.1355]], "relaxed_in": "r²SCAN", "starting_structure": "a guess, made by putting other elements into another crystal's structure, and relaxing or resizing it with learned potentials"}, "values": {"trapping_energy_eV": 0.0}, "ground_state": {"method": "r²SCAN", "program": "our DFT code", "energy_above_hull_meV_per_atom": 0, "magnetic_order": "none"}, "notes_on_the_results": {"notes": ["The supercell has 72 atoms, and its images lie 11.2 Å apart. In that cell, at one mean-value k-point, away from Γ, VASP relaxed six starting distortions with PBEsol, in which none bound the hole, and then the likeliest of them with r²SCAN. In r²SCAN, at that k-point, the undistorted cell's highest filled orbital is 48% on Ir, 37% on S and 16% on Si, counting only what lies within spheres about the atoms.", "No self-trapped hole was found. From the likeliest starting structure it spread too far to count as localised in both functionals, even when the forces that it exerts on the atoms were artificially increased. So the trapping energy is given as 0. A large polaron, wider than the cell, isn't ruled out."]}, "run_times": {"this_property": ["Our DFT code, r²SCAN single point (12 atoms, 48 k-points): 5 s on 4 vCPUs (AMD EPYC).", "Our DFT code, r²SCAN DFPT Γ-point phonons, permittivity and Born charges with their ground state (12 atoms, 128 k-points, further k-points of its own for the field's response): 1.7 min on 16 vCPUs (AMD EPYC)."]}}